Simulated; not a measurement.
{"formula": "K5La4Si4O16F", "space_group": "I-4", "property": "piezoelectric response", "method": {"name": "r²SCAN, from the Berry phases and stresses of strained cells, the Born charges and the vibrations at Γ, at 0 K", "program": "dft", "known_error": "In our tests of r²SCAN on three crystals like wurtzite, d₃₃ was 2 to 20% from the measured one, and a soft crystal's coefficients, or those whose electrons' and atoms' parts largely cancel, can be much further off."}, "notes": ["The coefficients are the independent ones of one domain, in Voigt's notation, with x along a and y in the plane of a and b. e is for a held strain, and d for a free crystal. Both change sign in the inverted crystal.", "The remaining notes are on the crystal's structure and ground state.", "The gap in r²SCAN is typically 20 to 30% too narrow, by our tests."], "structure": {"cell": {"a": 12.515, "c": 5.537}, "sites": [["K", "2a", 0, 0, 0], ["K", "8g", 0.0928, 0.3971, 0.4996], ["La", "8g", 0.1179, 0.8147, 0.5141], ["Si", "8g", 0.1035, 0.2456, 0.0078], ["O", "8g", 0.0364, 0.2062, 0.245], ["O", "8g", 0.0494, 0.199, 0.7608], ["O", "8g", 0.1149, 0.3758, 0.9963], ["O", "8g", 0.1995, 0.7752, 0.9549], ["F", "2b", 0, 0, 0.5]], "relaxed_in": "r²SCAN", "starting_structure": "a calculated one from the Materials Project"}, "values": {"largest_longitudinal_e_C_per_m2": 0.04, "largest_longitudinal_d_pC_per_N": 0.7, "largest_shear_d_pC_per_N": 5.0, "size_of_hydrostatic_d_pC_per_N": 0.0, "largest_longitudinal_g_mV_m_per_N": 6.8, "largest_thickness_coupling_k2_percent": 0.0, "largest_shear_thickness_coupling_k2_percent": 0.1, "largest_clamped_film_e31f_C_per_m2": 0.17, "largest_harvesting_figure_GPa": 0.25, "e_C_per_m2": {"e14": 0.01, "e15": -0.04, "e31": 0.16, "e36": 0.05}, "d_pC_per_N": {"d14": 0.2, "d15": -1.1, "d31": 2.0, "d36": 2.9}, "elastic_constants_GPa": {"C11": 160, "C12": 63.3, "C13": 57.4, "C33": 155, "C44": 37.9, "C66": 32.9, "C16": -10.4}}, "ground_state": {"method": "r²SCAN", "program": "dft", "energy_above_hull_meV_per_atom": 0, "magnetic_order": "none"}, "notes_on_the_results": {"notes": ["The longitudinal e is largest in size along (x, y, z) = (−0.30, 0.76, 0.58), at −0.04 C/m². Of that, +0.01 comes from the electrons with the atoms held, and −0.05 from the atoms' shifts.", "A plate's most nearly longitudinal thickness vibration has a coupling k² of under 0.1%, however the plate is cut. A shear thickness vibration's k² is up to 0.1%, with the normal along (x, y, z) = (0.33, 0.63, 0.70). Its motion is along (x, y, z) = (0.95, −0.28, −0.15), with an e of 0.06 C/m² in size and a stiffness at zero field of 34.5 GPa. The static permittivity along that normal is 12.6.", "In a film that its substrate holds in the plane, the transverse coefficient e₃₁,f, which is the charge on its faces for a stretch in the plane, is up to 0.17 C/m² in size, with the film's normal along (x, y, z) = (−0.10, 0.32, 0.94). With that normal, e₃₁,f is +0.17 C/m² for a stretch along (x, y, z) = (0.98, 0.17, 0.05), against −0.14 for one across that. Of the +0.17, −0.01 comes from the electrons with the atoms held, and +0.18 from the atoms' shifts, which follow the vibration at 135 cm⁻¹ (51% K and 42% O, by kinetic energy). The harvesting figure e₃₁,f²/ε is up to 0.25 GPa, with the normal along (x, y, z) = (−0.13, 0.40, 0.91), where the film's relative permittivity is 13.7.", "In size, the largest longitudinal d is 0.7 pC/N, along (x, y, z) = (0.70, 0.43, 0.58). The largest voltage coefficient g of a plate with electrodes on its faces, which is d over the free crystal's permittivity, both along its normal, is 6.8 mV m/N, along (x, y, z) = (0.72, 0.44, 0.54). The largest shear coefficient of any cut is 5.0 pC/N in size, with the field along c, and the shear in the plane normal to the field. The crystal isn't polar, so an equal pressure on all sides gives no polarisation."]}, "run_times": {"this_property": ["r²SCAN DFPT Γ-point phonons, permittivity and Born charges with their ground state (30 atoms, 24 k-points, further k-points of its own for the field's response): 75 s on 16 vCPUs (AMD EPYC).", "r²SCAN single point with Berry-phase polarisation, 5 runs (30 atoms, 5×5×5 k-mesh): 18 to 47 s each on 16 vCPUs (AMD EPYC), summing to 2.6 min.", "Together these used 62 vCPU-minutes."]}}